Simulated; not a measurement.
{"formula": "CaBPO5", "space_group": "P3_121", "property": "surface energy and band edges", "of": {"face": "(2 1 -3 0)", "terminations": ["O (out of Ca2B2PO5), with O at 0.46 Å, CaP at 1.02 Å, BO (out of BO2) at 1.20 Å, O at 1.33 Å, half a plane of O at 1.48 Å and 2 O at 1.63 Å beneath it as cut", "half a plane of O, with O (out of BO2) at 0.22 Å, O at 0.51 Å, P at 1.12 Å, Ca2B2PO4 (out of Ca2B2PO5) at 1.33 Å and O at 1.57 Å beneath it as cut"]}, "method": {"name": "r²SCAN on a slab", "program": "dft"}, "notes": ["The cut isn't flat, but goes round some atoms.", "The cut breaks 13.6 Ca–O (2.32 to 2.73 Å) and 3.4 B–O (1.52 Å) bonds per nm², for the two new faces together.", "The slab's two sides differ, so its energy and stress are their means, and any pair of numbers is in the order of the terminations.", "The slab is bare and stoichiometric. A learned potential (PET-OMat) chose its cut.", "The remaining notes are on the crystal's structure and ground state.", "The gap in r²SCAN is typically 20 to 30% too narrow, by our tests."], "caution": "Some of these results are doubtful; see the notes after them.", "values": {"mean_surface_energy_J_per_m2": null, "ionisation_energy_eV": null, "electron_affinity_eV": null}, "structure": {"cell": {"a": 6.623, "c": 6.723}, "sites": [["Ca", "3a", 0.3982, 0, "1/3"], ["B", "3a", 0.8977, 0, "1/3"], ["P", "3b", 0.4186, 0, "5/6"], ["O", "3b", 0.9521, 0, "5/6"], ["O", "6c", 0.1368, 0.6033, 0.3193], ["O", "6c", 0.158, 0.3502, 0.0403]], "relaxed_in": "r²SCAN", "starting_structure": "a calculated one from the Materials Project", "slab": {"atoms": 192, "thickness_A": 17.3, "surface_cell": {"a": 6.72, "b": 17.52, "gamma": 90.0}}}, "ground_state": {"method": "r²SCAN", "program": "dft", "energy_above_hull_meV_per_atom": 0, "magnetic_order": "none"}, "notes_on_the_results": {"notes": ["As cut, the slab has an electric field inside, from a polar cut or from charge that passes between its sides, and it wasn't relaxed. Another termination of this face needn't have one. Such a field tilts a slab's levels, and makes its energy depend on its thickness. So its figures are unreliable, and none is given as a value."], "on_the_method": {"known_error": "None applies, since it gives no value."}}, "run_times": {"this_property": ["The learned potential PET-OMat, first guess at the structure, which DFT may not use (24 atoms): 8 s on 4 vCPUs (Intel Xeon).", "The learned potential PET-OMat, screening and relaxations of candidate slabs, 5 runs (at most 128 atoms): from 3.3 min (1 face) to 23 min (12 faces) on 16 vCPUs, summing to 40 min.", "r²SCAN relaxation in a fixed cell, 4 runs (cell with vacuum, 8 steps): from 26 s (48 atoms, 9 k-points) to 2.1 min (144 atoms, 6 k-points) on 16 vCPUs (AMD EPYC), summing to 4.6 min.", "r²SCAN single point, 14 runs: from 14 s (96 atoms, 2 k-points, cell with vacuum) to 18 min (192 atoms, 36 k-points, cell with vacuum) on 16 vCPUs (AMD EPYC), summing to 42 min.", "r²SCAN single point, 6 runs: from 16 s (24 atoms, 48 k-points) to 31 s (24 atoms, 72 k-points) on 4 vCPUs (AMD EPYC), summing to 2.5 min.", "r²SCAN single point with band energies, 2 runs (cell with vacuum): 71 s (72 atoms, 12 k-points, bands at 16 k-points) and 4.4 min (144 atoms, 8 k-points, bands at 14 k-points) on 16 vCPUs (AMD EPYC).", "r²SCAN single point with band energies, 2 runs (24 atoms, bands at 1 k-point): 10 s (3×3×3 k-mesh) and 10 s (36 k-points) on 4 vCPUs (AMD EPYC).", "HSE06 single point (24 atoms, 3×3×3 k-mesh): 14 s on 16 vCPUs (AMD EPYC).", "HSE06 single point, 2 runs (cell with vacuum): 6.3 min (48 atoms, 4 k-points) and 58 min (96 atoms, 2 k-points) on 16 vCPUs (AMD EPYC).", "Together these used 42 vCPU-hours.", "These runs were for 5 cuts of its faces together."]}}